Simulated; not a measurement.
{"fragment": "Zn", "formula": "Zn", "covered_by": "O*, 12 in the cell, or 11.8 a nm²", "face": "Ru(0001)", "about": "Part of a network of reactions for the thermal atomic layer deposition of Ru on itself. The slab was cut from the crystal at rev-vdW-DF2's lattice (a = 2.711, c = 4.276 Å), and is 6.4 Å thick, with its lowest 50% of atoms held. In rev-vdW-DF2's tests of this slab with Cl, CO and an adatom, a finer k-mesh than the energies' moved an energy of adsorption by up to 0.01 eV (0.5%), a wider cell (where the site was the same) by 0.01 eV (0.6%), and more held layers by 0.07 eV (3.3%), where the percentages are of those energies' mean size.", "method": "Plane-wave PAW DFT in our DFT code. rev-vdW-DF2 made the structures and vibrations, from starts that learned potentials proposed, and r²SCAN+rVV10, optB88-vdW and RPBE are single points on those structures. optB88-vdW is close kin to rev-vdW-DF2, so their agreement shows little. RPBE has no dispersion, so it binds large fragments too weakly, to the slab and to each other. A star marks what is adsorbed. Energies are electronic, with no zero-point energy unless they say so. PET-MAD ran with D3 dispersion. The slab is Ru64, with its lowest 32 atoms held, in a cell of 1.02 nm² by 22.5 Å, with a dipole correction. Its k-mesh is 2×2 shifted for structures and 3×3 shifted for energies, which are extrapolated from a Gaussian smearing of 0.2 eV. Each energy had a search for lower electronic states. rev-vdW-DF2's also tested for a magnet, and the other methods have spin only where it found one. In a bond or a structure the slab's atoms are marked (s) and the layer's (l), and z is from the slab's highest atom under the layer alone. Atoms count as bonded within 1.22 times the sum of their covalent radii plus 0.1 Å, and hollows of different stacking aren't told apart. Wavenumbers are with the slab held still, so by the reduced mass the stretch of a bond to one of its atoms is too low, by up to about half where that atom is much the lighter. The layer is held still too, so the stretch of a heavy atom's bond to one of its light atoms can be several times too low. The layer's copies are spectators, and whatever the equation names is added to them. Every structure has that same count, which stay whole on the slab but are arranged anew, and its energy is taken against the layer alone, as its own search arranged it, which needn't be the lowest way. What is added can squeeze the spectators into the rest of a small cell, which can cost more than on a wide face at this coverage. Only a metal atom that is added, bare or in a complex, may bond to spectators, and not if one of its ligands is their like. Any other bond to one counts as another species, and so as another step. Whether such a layer would form, or last at a process's temperature, isn't tested here.", "the_layer_alone_in_rev-vdW-DF2": {"copies_by_their_bonds": {"O to 3 Ru": 12}}, "known_errors": ["Against 9 binding energies of H, O and small molecules on Ru, Rh and Ir, derived from measurements, the mean absolute error was 0.33 eV (29% of the mean size) in rev-vdW-DF2, 0.49 (43%) in r²SCAN+rVV10, 0.33 (29%) in optB88-vdW and 0.29 (25%) in RPBE. In rev-vdW-DF2, all of them were too strong. RPBE's error is mostly that of NH₃ and two alkanes, which it binds too weakly or not at all. In rev-vdW-DF2, 7 differences between them of over 0.2 eV (0.61 on average) were 25% off, and 100% had the right sign. So rev-vdW-DF2 missed our pass mark (0.2 eV and 25%, with differences under 50% off and 85% right in sign). Trends between faces are barely tested. No measured case had a halogen, a precursor or a large ligand, or was on Mo or a compound.", "That check is of clean faces. Among spectators only two values were checked, water's binding among O on Ru and CO's barrier to burning among O on Rh (with 0.44 of a layer, against the measured 0.5), and the mean absolute error was 0.18 eV (20% of the mean size) in rev-vdW-DF2, 0.33 (37%) in r²SCAN+rVV10, 0.18 (21%) in optB88-vdW and 0.27 (30%) in RPBE. These are too few for a pass.", "A lower arrangement may exist. A fragment that is no step's reactant has seldom had such a start.", "Of 161 random states and tops on covered faces, a search twice as long from another seed found one lower by over 0.1 eV for 29 (18%), by 1.12 eV at most, and only a higher one for 25. It found one for 1 of the 2 that had none.", "In 14 random cases with no spin in the narrower cells, VASP's r²SCAN+rVV10 gave the saddles' heights over their two ends within 0.008 eV of this program's on average (1.0% of their mean size), and 0.04 eV at worst."], "search": "The learned potential PET-MAD relaxed 72 starts, and then 32 changes to the lowest. Another learned potential relaxed the lowest again. DFT relaxed 5 of the proposed structures.", "reaction": "Zn(g) → Zn*", "its_energy_eV": {"covered": {"rev-vdW-DF2": -0.69, "r²SCAN+rVV10": -1.07, "optB88-vdW": -0.69, "RPBE": -0.13, "range": "0.94 eV, 146% of their mean size (0.38 eV without RPBE)", "signs": "agree"}, "clean": {"rev-vdW-DF2": -1.64, "r²SCAN+rVV10": -2.07, "optB88-vdW": -1.59, "RPBE": -1.18}}, "rise_from_the_clean_face_eV": {"rev-vdW-DF2": 0.95, "r²SCAN+rVV10": 1.0, "optB88-vdW": 0.9, "RPBE": 1.05, "range": "0.15 eV, 15% of their mean size (0.10 eV without RPBE)", "signs": "agree"}, "in_rev-vdW-DF2": {"bonded": "Zn to 3 Ru", "bonded_on_the_clean_face": "Zn to 3 Ru", "bonds_to_the_slab_Å": {"Zn1–Ru(s)": [2.65, 2.65, 2.66]}, "bader_charge_e": 0.55, "work_function_eV": {"the_layer_alone": 6.48, "with_it": 5.68}, "wavenumbers_cm-1": "81 82 123", "to_the_nearest_spectators_Å": ["Zn1–O(l) 2.91", "Zn1–O(l) 2.91", "Zn1–O(l) 2.92"], "structure_Å": "Zn1 0.00 0.00 2.15; Ru(s) -1.35 -0.79 0.01; Ru(s) 1.36 -0.79 0.00; Ru(s) 0.01 1.57 0.01; O(l) -2.76 -0.01 1.22; O(l) -1.37 2.39 1.22; O(l) 1.39 -2.40 1.22"}, "run_times": ["a search for a fragment's layers with the learned potential PET-MAD (82 atoms): 707 s on 16 vCPUs (AMD EPYC).", "anneals by molecular dynamics, and relaxations with a learned potential, and not DFT (76 atoms): 113 s on one shared H100.", "relaxations with a learned potential, and not DFT, 2 runs (76 to 77 atoms): 1 s each on one shared H100.", "rev-vdW-DF2 relaxation of a slab in our DFT code, 9 runs (76 to 77 atoms): 34 to 98 s each on 16 vCPUs (AMD EPYC, Intel Xeon).", "rev-vdW-DF2 single point on a slab in our DFT code, with a search for lower electronic states, 3 runs (76 to 77 atoms): 17 to 238 s each on 16 vCPUs (AMD EPYC).", "a search for a fragment's poses with the learned potential PET-MAD (65 atoms): 41 s on 16 vCPUs (Intel Xeon).", "a search for a fragment's poses among spectators with the learned potential PET-MAD (77 atoms): 269 s on 16 vCPUs (Intel Xeon).", "r²SCAN+rVV10 single point on a slab in our DFT code, with a search for lower electronic states, 2 runs (76 to 77 atoms): 132 to 402 s each on 16 vCPUs (AMD EPYC, Intel Xeon).", "optB88-vdW single point on a slab in our DFT code, with a search for lower electronic states, 2 runs (76 to 77 atoms): 44 to 61 s each on 16 vCPUs (AMD EPYC).", "RPBE single point on a slab in our DFT code, with a search for lower electronic states, 2 runs (76 to 77 atoms): 31 to 33 s each on 16 vCPUs (AMD EPYC).", "rev-vdW-DF2 force constants of an adsorbate by finite differences in our DFT code (77 atoms): 72 s on 16 vCPUs (AMD EPYC)."]}